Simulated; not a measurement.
{"formula": "Sb2TeCl", "space_group": "R-3m", "property": "band gap", "method": {"name": "HSE06, without phonons or spin–orbit coupling, but for the values that name the coupling", "program": "dft", "known_error": "In our tests on 27 semiconductors to which it gave under 1 eV, HSE06 missed the measured gap by 0.2 eV on average."}, "notes": ["The change that spin–orbit coupling makes to the gap is from HSE06 made self-consistent with it.", "In our tests on 16 gaps under 4 eV, HSE06 with the coupling was 0.2 eV narrower than measured on average, and it can be 1 eV narrower in an ionic crystal.", "Coordinates of k are in the reciprocal axes of the conventional cell."], "caution": "Some of these results are doubtful; see the notes after them.", "values": {"band_gap_eV": 0.15, "gap_type": "direct", "valence_top_at": "zone-boundary point k = (0, 0, 1.5)", "conduction_bottom_at": "zone-boundary point k = (0, 0, 1.5)", "least_direct_gap_eV": 0.15, "band_gap_with_spin_orbit_eV": 0.0}, "structure": {"cell": {"a": 4.172, "c": 51.402}, "sites": [["Sb", "6c", 0, 0, 0.0649], ["Sb", "6c", 0, 0, 0.182], ["Te", "6c", 0, 0, 0.3019], ["Cl", "6c", 0, 0, 0.4293]], "relaxed_in": "r²SCAN+rVV10", "starting_structure": "a calculated one, made by putting other elements into a structure from the Materials Project or the Crystallography Open Database and relaxing it with the learned potential PET-OMat"}, "ground_state": {"method": "r²SCAN+rVV10", "program": "dft", "energy_above_hull_meV_per_atom": 36, "band_gap_eV": 0.06, "band_gap_with_spin_orbit_eV": 0.0, "magnetic_order": "none"}, "notes_on_the_results": {"notes": ["With the coupling, any gap is under 0.05 eV.", "The remaining notes are on the crystal's structure and ground state.", "The crystal's relaxation moved far from the starting structure.", "Spin–orbit coupling takes the ground state's density of states at the Fermi level from 0.00 to 0.04 per eV per atom."]}, "run_times": {"this_property": ["HSE06 single point with band energies, 6 runs (8 atoms): from 50 s (64 k-points, bands at 3 k-points) to 79 s (100 k-points, bands at 2 k-points) on 16 vCPUs (Intel Xeon), summing to 5.9 min.", "HSE06+SOC single point with band energies (8 atoms, 64 k-points, bands at 2 k-points): 4.1 min on 32 vCPUs (Intel Xeon).", "Together these used 3.7 vCPU-hours."]}}